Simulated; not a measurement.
{"formula": "Cs2ScV3F12", "space_group": "R-3m", "property": "electric field gradients and quadrupole couplings", "method": {"name": "r²SCAN+U (U = 1 eV on V)", "program": "dft", "known_error": "In our tests on 74 crystals, none a known magnet or with a U, 83 quadrupole couplings lay typically 10% from the measured ones, but small ones can be far off, and in four salts with nearly degenerate d orbitals Fe's Mössbauer splittings were mostly 1.6 to 3 times too large."}, "notes": ["The gradients are for atoms at rest. Vzz is the tensor's principal value of largest size. A coupling is the size of eQVzz/h, for the isotope's tabulated quadrupole moment Q (Stone, IAEA, INDC(NDS)-0833, 2021). A site's number counts its element's sites in the structure's order.", "The gradients are those of the magnetic state, whose order, uneven filling of the orbitals or slight distortion can give a site a gradient or an asymmetry that the structure's symmetry forbids. Where it makes a site's atoms differ, the largest is given. An NQR line leaves out the hyperfine field of that order, which would split it.", "The remaining notes are on the crystal's structure and ground state.", "r²SCAN+U can choose the wrong magnetic order, or give one to a crystal that really has none."], "caution": "Some of these results are doubtful; see the notes after them.", "structure": {"cell": {"a": 7.45, "c": 18.659}, "sites": [["Cs", "6c", 0, 0, 0.379], ["Sc", "3a", 0, 0, 0], ["V", "9d", 0.5, 0, 0.5], ["F", "18h", 0.1292, 0.8708, 0.94], ["F", "18h", 0.1288, 0.8712, 0.191]], "relaxed_in": "r²SCAN+U (U = 1 eV on V)", "starting_structure": "a calculated one from the Alexandria database"}, "values": {"sites": {"Cs": {"Vzz_1e21_V_per_m2": -0.42, "asymmetry": 0.0, "isotope": "133Cs", "quadrupole_coupling_size_MHz": 0.034, "highest_NQR_line_MHz": 0.007}, "Sc": {"Vzz_1e21_V_per_m2": 0.83, "asymmetry": 0.0, "isotope": "45Sc", "quadrupole_coupling_size_MHz": 4.44, "highest_NQR_line_MHz": 0.951}, "V": {"Vzz_1e21_V_per_m2": -1.34, "asymmetry": 0.96, "Vzz_axis": "at 76° to its shortest bond (to F)", "isotope": "51V", "quadrupole_coupling_size_MHz": 1.68, "highest_NQR_line_MHz": 0.325}, "F1": {"Vzz_1e21_V_per_m2": 4.75, "asymmetry": 0.37}, "F2": {"Vzz_1e21_V_per_m2": 5.9, "asymmetry": 0.33}}}, "ground_state": {"method": "r²SCAN+U", "program": "dft", "energy_above_hull_meV_per_atom": 0, "magnetic_order": "ferromagnetic", "kind_of_order_is_decided_in_this_method": false}, "notes_on_the_results": {"notes": ["By Löwdin's projections, V's d orbitals hold 3.34 electrons, and dxy + dx²−y² − (dxz + dyz)/2 − dz² is −0.24, with z along the axis of Vzz. These counts move charge from anions to cations, so they compare only between sites with like neighbours, and to about 0.03 electron. A positive imbalance makes Vzz more positive, but uneven p orbitals, which aren't counted, often outweigh it.", "At Cs, Sc, F1 and F2, a coarser mesh of k-points may change the gradient by up to a quarter, or by 0.04 × 10²¹ V/m² where it is small.", "Where the asymmetry is near 1, Vzz's sign and axis say little.", "The remaining notes are on the crystal's structure and ground state.", "The magnetic order is undecided, since the lowest states are too close to rank with confidence.", "The electrons with a U may settle in several states, and this is the lowest that a search found in this cell.", "The crystal comes out as a metal with its U, which suits insulators: a U favours moments, and an order of charges or orbitals that would open a gap can be missed."]}, "run_times": {"this_property": ["r²SCAN+U single point with electric field gradients, 2 runs (18 atoms, spin-polarised): 56 s (7×7×7 k-mesh) and 91 s (9×9×9 k-mesh) on 16 vCPUs (Intel Xeon).", "r²SCAN+U single point (18 atoms, 400 k-points, spin-polarised): 46 s on 16 vCPUs (Intel Xeon).", "Together these used 51 vCPU-minutes."]}}